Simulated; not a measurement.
{"formula": "TiAuSn", "space_group": "P6_3mc", "property": "plasma frequency and Fermi velocity", "method": {"name": "r²SCAN", "program": "The DFT code and BoltzTraP2 26.3.1", "known_error": "In our tests on 28 metals, its plasma frequencies missed the measured ones by 13% in the median and were mostly too high, most of all in the magnets Fe and FeSn, at 1.7 and 2.6 times the measured."}, "notes": ["BoltzTraP2 interpolated the bands from 1036 irreducible k-points. The sums over the Fermi surface are at 300 K, without spin–orbit coupling. The plasma frequency is Drude's, unscreened. All electrons are taken to have one mean free path λ, which isn't calculated. Correlations that make electrons heavier are left out.", "These are the figures of the magnetic order that is given, and can change much with that order.", "The remaining notes are on the crystal's structure and ground state.", "r²SCAN puts grey tin, the reference for Sn, about 0.1 eV per atom too far below white tin, the metal (against the real difference in Mehl et al., arXiv:2010.07168). So a metal's formation energy can be about 0.1 eV too high for each Sn atom, as our fit to measured intermetallics also finds, with a wide scatter. That changes its energy above the hull only where elemental Sn is a competing phase.", "r²SCAN can give a metal moments that are too large, or that the real one lacks, and can choose the wrong order."], "caution": "Some of these results are doubtful; see the notes after them.", "structure": {"cell": {"a": 4.566, "c": 6.536}, "sites": [["Ti", "2a", 0, 0, 0], ["Au", "2b", "1/3", "2/3", 0.1857], ["Sn", "2b", "1/3", "2/3", 0.7645]], "relaxed_in": "r²SCAN", "starting_structure": "a guess, made by putting other elements into a known structure and scaling its cell"}, "values": {"plasma_frequency_eV": 1.12, "rms_fermi_velocity_1e5_m_per_s": 1.98, "resistivity_times_mean_free_path_1e-16_ohm_m2": 85.3, "lowest_plasma_frequency_eV": 1.05, "highest_plasma_frequency_eV": 1.25, "resistivity_times_mean_free_path_along_best_axis_1e-16_ohm_m2": 77.9, "resistivity_times_mean_free_path_along_worst_axis_1e-16_ohm_m2": 89.6}, "ground_state": {"method": "r²SCAN", "program": "dft", "energy_above_hull_meV_per_atom": 112, "magnetic_order": "antiferromagnetic"}, "notes_on_the_results": {"notes": ["The plasma frequency is 1.05 eV in the ab plane and 1.25 along c, with a root mean square of 1.12. On their own k-mesh, these sums have 0.24 states per eV and atom at the Fermi level.", "The resistivity times λ is 89.6 × 10⁻¹⁶ Ω m² in the ab plane and 77.9 along c, with a harmonic mean of 85.3.", "In this method it has few carriers, whose number rests on a slight overlap of the bands, so these figures are only rough.", "The remaining notes are on the crystal's structure and ground state.", "In its magnetic order, a distortion strains the crystal by up to 0.5% and shifts atoms by up to 0.01 Å, which is averaged out in the structure that is given."]}, "run_times": {"this_property": ["r²SCAN single point with band energies, 8 runs (12 atoms, 400 k-points, spin-polarised): from 42 s (bands at 63 k-points) to 1.7 min (bands at 320 k-points) on 16 vCPUs (AMD EPYC), summing to 9.4 min.", "BoltzTraP2, band interpolation and Boltzmann transport, 4 runs (12 atoms, 14 bands): from 4 s (63 irreducible k-points) to 10 s (1,036 irreducible k-points) on 4 vCPUs (AMD EPYC), summing to 27 s.", "Together these used 2.5 vCPU-hours."]}}